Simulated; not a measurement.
{"formula": "Gd2Si2O7", "space_group": "Pnma", "property": "band gap", "method": {"name": "HSE06, without phonons or spin–orbit coupling", "program": "dft"}, "notes": ["HSE06 with spin–orbit coupling isn't set up here for magnets.", "The remaining notes are on the crystal's structure and ground state.", "r²SCAN can choose the wrong magnetic order, or give one to a crystal that really has none."], "caution": "The crystal's structure or ground state is in some doubt; see the notes after the results.", "values": {"band_gap_eV": 6.87, "gap_type": "direct", "valence_top_at": "Γ", "conduction_bottom_at": "Γ", "least_direct_gap_eV": 6.87, "band_gap_with_spin_orbit_eV": null}, "structure": {"cell": {"a": 13.864, "b": 8.291, "c": 5.066}, "sites": [["Gd", "8d", 0.1255, 0.0082, 0.1617], ["Si", "4c", 0.18, 0.25, 0.6233], ["Si", "4c", 0.461, 0.25, 0.1236], ["O", "4c", 0.0796, 0.25, 0.442], ["O", "4c", 0.1546, 0.25, 0.9328], ["O", "4c", 0.4011, 0.25, 0.8503], ["O", "8d", 0.0471, 0.584, 0.7891], ["O", "8d", 0.2317, 0.0883, 0.5162]], "relaxed_in": "r²SCAN", "starting_structure": "a measured one from the Crystallography Open Database"}, "ground_state": {"method": "r²SCAN", "program": "dft", "energy_above_hull_meV_per_atom": 0, "band_gap_eV": 4.96, "magnetic_order": "antiferromagnetic", "kind_of_order_is_decided_in_this_method": false}, "notes_on_the_results": {"notes": ["The remaining notes are on the crystal's structure and ground state.", "The crystal's relaxation began in space group Pna2_1 with 44 atoms in the primitive cell, and ended within 0.03 Å of the higher symmetry of space group Pnma.", "The magnetic order is undecided, since the lowest states are too close to rank with confidence."], "on_the_method": {"known_error": "In our tests on 19 crystals other than halides to which it gave over 6 eV, HSE06 missed the measured gap, mostly an edge of absorption, by 0.65 eV on average, and was usually too narrow."}}, "run_times": {"this_property": ["HSE06 single point with band energies (44 atoms, 18 k-points, bands at 1 k-point, spin-polarised): 8.3 min on 32 vCPUs (AMD EPYC)."]}}